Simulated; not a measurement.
{"formula": "Bi4GeS7", "space_group": "Cm", "property": "refractive index and optical absorption", "method": {"name": "r²SCAN+rVV10 by independent particles, moved to HSE06's gap, without excitons, local fields, phonons or spin–orbit coupling", "program": "dft", "known_error": "In our test on PbTe, whose gap spin–orbit coupling nearly closes, this method falsely made it a solar cell of 28% efficiency."}, "notes": ["If p, d or f levels of Bi form a band edge, spin–orbit coupling mixes them, which can brighten a weak or forbidden transition, though not one that parity forbids, and can shrink the spread between polarisations.", "The onsets share the error of HSE06's gap. In our tests on 56 compounds of Tl, Pb or Bi, HSE06 without spin–orbit coupling missed the measured gap by 0.5 eV on average, and was usually too wide.", "Coordinates of k are in the reciprocal axes of the conventional cell.", "The remaining notes are on the crystal's structure and ground state.", "The ground state's two gaps alone don't show whether spin–orbit coupling has inverted the bands.", "Without spin–orbit coupling, the gap in r²SCAN+rVV10 of a compound of Pb, Bi or Po can be far wider than the real one, as it is in PbTe and Bi₂Te₃.", "With spin–orbit coupling a gap in r²SCAN+rVV10 is usually too narrow, unless the bands are inverted, so it needn't be nearer the real one than the gap without."], "caution": "Some of these results are doubtful; see the notes after them.", "values": {"refractive_index_at_long_wavelengths": 3.71, "electronic_permittivity": 13.8, "refractive_index_at_589_nm": 4.66, "refractive_index_at_589_nm_by_polarisation": {"nearly perpendicular to the ab plane": 4.0, "along b": 5.01, "at 7° from a": 4.94}, "birefringence_at_long_wavelengths": 0.507, "birefringence_at_589_nm": 1.011, "abbe_number": null, "onset_of_direct_absorption_at_1_per_μm_eV": 1.6, "onset_above_band_gap_eV": 0.28, "onset_of_direct_absorption_at_10_per_μm_eV": 1.9, "direct_absorption_at_589_nm_per_μm": 18, "efficiency_of_an_ideal_solar_cell_0.5_μm_thick_by_direct_absorption_percent": 26.3}, "structure": {"cell": {"a": 12.954, "b": 3.948, "c": 11.982, "beta": 105.05}, "sites": [["Bi", "2a", 0, 0, 0], ["Bi", "2a", 0.1419, 0, 0.426], ["Bi", "2a", 0.3061, 0, 0.1527], ["Bi", "2a", 0.6611, 0, 0.7484], ["Ge", "2a", 0.8962, 0, 0.5712], ["S", "2a", 0.0243, 0, 0.7722], ["S", "2a", 0.2789, 0, 0.6389], ["S", "2a", 0.3456, 0, 0.9436], ["S", "2a", 0.5272, 0, 0.5316], ["S", "2a", 0.662, 0, 0.0276], ["S", "2a", 0.7525, 0, 0.3532], ["S", "2a", 0.9615, 0, 0.2131]], "relaxed_in": "r²SCAN+rVV10", "starting_structure": "a calculated one from the Alexandria database"}, "ground_state": {"method": "r²SCAN+rVV10", "program": "dft", "energy_above_hull_meV_per_atom": 49, "magnetic_order": "none"}, "notes_on_the_results": {"notes": ["Spin–orbit coupling takes much of HSE06's gap, so this spectrum, which lacks it, may be far from the real one.", "Every transition is moved up by 0.29 eV, which makes the least direct gap 1.31 eV, as in HSE06. That is also its band gap.", "The transition across r²SCAN+rVV10's least direct gap, at the zone-boundary point k = (1, 0, 0), is weak: its Kane energy 2|p|²/m is 0.55 eV, as a mean over polarisations. The first transition at that point whose mean Kane energy is 1 eV or more lies 0.73 eV higher.", "Some polarisation reaches 1 per μm at 1.45 eV, and at 1.67 eV all of them do, a spread of 0.23 eV. The first polarisation lies at 32° from a and the last at 33° from c, 76° apart.", "Up to 8 eV, the mean ε₂, smoothed, has a peak of 27 at 3.5 eV.", "Light of 589 nm lies above the direct gap, so the index there is the real part of a complex one, which we haven't tested and which can change fast with the wavelength. The mean index doesn't rise from 656 nm to 486, where it is 4.71 and 4.45, so it has no Abbe number.", "Sunlight (AM1.5G) offers 35.6 mA/cm² above the band gap of 1.31 eV, of which a film 500 nm thick on a mirror, with no reflection at its front, absorbs 28.3. With only the radiative loss of a perfect absorber with that gap, a film's efficiency would be 26.3%.", "Spin–orbit coupling, which is left out, narrows the least direct gap by 0.65 eV, and may move the onsets by as much. A solar cell's efficiency could be far from this one.", "The remaining notes are on the crystal's structure and ground state.", "The crystal's relaxation moved far from the starting structure.", "The crystal's strongest bonds, judged by their lengths, formed layers before its relaxation, and now form a three-dimensional network."]}, "run_times": {"this_property": ["HSE06 single point with band energies (12 atoms, 81 k-points, bands at 6 k-points): 59 s on 16 vCPUs (AMD EPYC).", "r²SCAN+rVV10 single point with independent-particle optics, 2 runs (12 atoms, 80 k-points): 39 s (1 k-point for the optics, 19 empty bands) and 7.6 min (55 empty bands) on 4 vCPUs (AMD EPYC).", "Together these used 49 vCPU-minutes."]}}